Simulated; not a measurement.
{"formula": "Nd3Ni13B2", "space_group": "P6/mmm", "property": "relaxed structure and ground state", "method": {"name": "B3LYP", "program": "our DFT code", "in_general": "The crystal is relaxed with density functional theory in our DFT code, a plane-wave PAW code, using B3LYP, a hybrid functional that was fitted to molecules, with a fifth of exact exchange, with spin. DFT starts from a learned potential's guess (PET-MAD or PET-OMat) where that lies near the starting structure, and from the starting structure too where the guess goes far. A few collinear magnetic orders are tried wherever a moment survives, and the relaxation keeps the starting symmetry unless such an order lowers it. All this is at 0 K, for perfectly ordered crystals, without zero-point energy, spin–orbit coupling, a Hubbard U or long-range dispersion forces. Here r²SCAN relaxes each crystal first and searches its magnetic orders. B3LYP then relaxes it again on a coarser k-mesh, and its energy is corrected to the usual mesh by the change that r²SCAN shows between the two. In HSE06, where we tested it, that leaves an error of about 2 meV per atom in an insulator, and up to 20 in a metal. Where both functionals give a crystal no moments and a gap of over 0.15 eV, and r²SCAN shows that the coarser mesh displaces its structure, that is corrected in the same way.", "caveats": ["Elemental Ni's magnetic order and energy are in doubt, since its d orbitals have several states. In our tests in HSE06, a ferromagnet of lower symmetry lay 0.05 eV per atom below the cubic one that was compared.", "In a magnetic alloy or element, B3LYP has several states of the d orbitals, and one of lower symmetry may lie below this one. In our tests in HSE06 one did in four of eight such metals, by 0.04 to 0.21 eV per atom. Opposed spins can themselves lower the symmetry and reach such a state, so the difference between the two orders may be off by as much.", "Holding 4f in the core can leave false steps in formation energy against La and Lu, which keep it in the valence. We haven't measured them in B3LYP. A frozen 4f shell overstates the lanthanides' contraction. In our r²SCAN tests against measured cells, insulators' volumes were typically 2% too large with Pr or Nd and 1 to 2% too small with Dy to Tm, against 0.5% too large with Y, La or Lu.", "Our PAW files hold the 4f electrons of Nd in the core, as those of a trivalent ion, so its 4f moments and levels are left out unless a method treats that shell by name."]}, "notes": ["Nd is calculated as trivalent, with its 4f electrons held in the core, so their moment and levels are left out. Its PAW file is pslibrary's, regenerated by Quantum ESPRESSO 7.5's atomic code with an added f projector that was set by agreement with VASP.", "Holding 4f in the core can leave false steps in formation energy against La and Lu, which keep it in the valence. We haven't measured them in B3LYP. A frozen 4f shell overstates the lanthanides' contraction. In our r²SCAN tests against measured cells, insulators' volumes were typically 2% too large with Pr or Nd and 1 to 2% too small with Dy to Tm, against 0.5% too large with Y, La or Lu.", "In a magnetic alloy or element, B3LYP has several states of the d orbitals, and one of lower symmetry may lie below this one. In our tests in HSE06 one did in four of eight such metals, by 0.04 to 0.21 eV per atom. Opposed spins can themselves lower the symmetry and reach such a state, so the difference between the two orders may be off by as much.", "B3LYP began from r²SCAN's result, and ran on a coarser k-mesh. Its energy is corrected to the usual mesh by the change that r²SCAN shows between the two, which in a metal leaves it uncertain by 5 to 20 meV per atom.", "Elemental Ni's magnetic order and energy are in doubt, since its d orbitals have several states. In our tests in HSE06, a ferromagnet of lower symmetry lay 0.05 eV per atom below the cubic one that was compared."], "structure": {"cell": {"a": 5.06, "c": 11.142}, "sites": [["Nd", "1a", 0, 0, 0], ["Nd", "2e", 0, 0, 0.3281], ["Ni", "3g", 0.5, 0, 0.5], ["Ni", "4h", "1/3", "2/3", 0.3155], ["Ni", "6i", 0.5, 0, 0.128], ["B", "2c", "1/3", "2/3", 0]], "relaxed_in": "B3LYP", "starting_structure": "a measured one from the Crystallography Open Database", "before_relaxation": {"space_group": "P6/mmm", "cell": {"a": 5.005, "c": 10.904}, "sites": [["Nd", "1a", 0, 0, 0], ["Nd", "2e", 0, 0, 0.328], ["Ni", "3g", 0.5, 0, 0.5], ["Ni", "4h", "1/3", "2/3", 0.323], ["Ni", "6i", 0.5, 0, 0.134], ["B", "2c", "1/3", "2/3", 0]]}}, "values": {"volume_Å3_per_atom": 13.72, "density_g_per_cm3": 8.18, "formation_energy_eV_per_atom": -0.399, "band_gap_eV": 0.0, "magnetic_order_without_4f_moments": "ferromagnetic", "net_spin_moment_without_4f_moments_μB_per_formula_unit": 2.13, "largest_atomic_spin_moment_without_4f_moments_μB": 0.71}, "measured": ["Measured at an unlisted temperature: a = 5.005 Å and c = 10.904 Å (Dopovidi Akademii Nauk Ukrains'koi RSR, Seriya A: Fiziko-Matematichni Ta Tekhnichni Nauki 43, 87, 1981; COD 1510785). The relaxed volume is 4.4% larger. In the measured cell, the relaxed fractional coordinates put every atom within 0.09 Å of its measured place."], "notes_on_the_results": {"notes": ["Relaxed Nd₃Ni₁₃B₂: space group P6/mmm, 18 atoms in the primitive cell, 13.72 Å³ per atom, 8.18 g/cm³", "Neighbours: Nd1 has 12 Ni at 2.90 Å, 6 B at 2.92 Å and 2 Nd at 3.66 Å. Nd2 has 18 Ni (6 at 2.92, 6 at 3.17 and 6 at 3.37 Å) and 2 Nd at 3.66 and 3.83 Å. Ni1 has 8 Ni (4 at 2.52 and 4 at 2.53 Å) and 4 Nd at 3.17 Å [icosahedron]. Ni2 has 9 Ni (3 at 2.52, 3 at 2.55 and 3 at 2.92 Å) and 3 Nd at 2.92 Å. Ni3 has 2 B at 2.04 Å (91° apart), 7 Ni (4 at 2.53, 2 at 2.55 and 1 at 2.85 Å) and 4 Nd (2 at 2.90 and 2 at 3.37 Å). B has 6 Ni at 2.04 Å and 3 Nd at 2.92 Å [BNi₆Nd₃ tricapped trigonal prism].", "Formation energy: −0.399 eV per atom, from double hcp Nd (space group P6_3/mmc), ferromagnetic fcc Ni (space group Fm-3m) and α-rhombohedral B (space group R-3m).", "Magnetism: undecided, since B3LYP can't rank its best parallel and opposed orders. The results here are for the one that is ferromagnetic, with a net moment of 2.13 μB per formula unit (μ₀M = 0.101 T). The moments within atomic spheres, whose radii are about 0.4 of each atom's shortest bond and so grow with it, are Nd2 −0.04, Ni1 0.71, Ni2 0.10 μB. Nd's 4f moment is left out, since its 4f electrons are held in the core. r²SCAN searched the magnetic orders from 22 collinear starts, and its best with opposed spins was then relaxed in B3LYP too. In B3LYP that lies 4.5 meV per magnetic atom above parallel spins, give or take 120 on these k-meshes, which is too little to rank them. The order that can't be ranked against this one has a net moment. In r²SCAN itself, the best order with opposed spins lies 2.6 meV per magnetic atom below parallel spins.", "r²SCAN had relaxed the crystal to 13.00 Å³ per atom.", "Band gap (B3LYP): none, so it is a metal."]}, "run_times": {"this_calculation": ["The learned potential PET-OMat, first guess at the structure, which DFT may not use (18 atoms): 7 s on 4 vCPUs (AMD EPYC).", "Our DFT code, r²SCAN single point, 10 runs: from 9 s (18 atoms, 196 k-points, light settings) to 44 s (36 atoms, 25 k-points, spin-polarised) on 4 vCPUs, summing to 4.0 min.", "Our DFT code, r²SCAN single point, 12 runs (spin-polarised): from 10 s (18 atoms, 196 k-points, light settings) to 2.0 min (36 atoms, 300 k-points) on 16 vCPUs, summing to 6.8 min.", "Our DFT code, r²SCAN relaxation (18 atoms, 256 k-points, spin-polarised, 4 steps): 13 s on 16 vCPUs (AMD EPYC).", "Our DFT code, r²SCAN single point, 11 runs (spin-polarised, light settings): from 25 s (36 atoms, 98 k-points) to 10 min (18 atoms, 196 k-points) on 16 vCPUs, summing to 23 min.", "Our DFT code, B3LYP single point, 4 runs (spin-polarised): from 3.2 min (18 atoms, 50 k-points) to 20 min (36 atoms, 25 k-points) on 32 vCPUs, summing to 40 min.", "Our DFT code, B3LYP relaxation, 2 runs (spin-polarised, 7 steps): 9.5 min (18 atoms, 50 k-points) and 61 min (36 atoms, 25 k-points) on 32 vCPUs (AMD EPYC).", "Together these used 67 vCPU-hours."]}}